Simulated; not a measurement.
{"formula": "Mg5VCl12", "space_group": "C2/m", "property": "magnetic ordering temperature, exchange couplings and magnons", "method": {"name": "r²SCAN+U+rVV10 (U = 1 eV on V) fit to collinear orders' energies, with a classical Monte Carlo", "program": "The DFT code and UppASD 6.0.2", "known_error": "On oxides and fluorides with a U it was mostly too low, and came within a quarter of the measured ordering temperature for 7 of 9 in our first test but only 1 of 11 in a second, where it gave 0.1 to 2 times the measured one, and it was far too high for a ferromagnetic iodide."}, "notes": ["These values belong to the calculated collinear order, which may well not be the real one, and another order would have others.", "The couplings are from the energies of collinear orders, with the relaxed crystal held. 10 runs were made, in cells of up to 36 atoms. The k-meshes have 12 to 16 points.", "The model leaves out anisotropy, which can hold a collinear order against a small gain.", "The Curie–Weiss temperature is much rougher than an ordering temperature, and can have the wrong sign where couplings compete.", "A coupling's neighbours are the number of such pairs that an atom of its first site has, on average.", "With the same couplings, quantum spins S would have mean-field and Curie–Weiss temperatures (S + 1)/S times as large as these classical ones.", "With a U the couplings and magnons may still be too strong. Classical spins order too low, which can hide that in the temperature.", "The remaining notes are on the crystal's structure and ground state.", "In our tests on five chlorides and bromides, the gap in r²SCAN with a U was up to 1.5 eV too narrow.", "r²SCAN+U+rVV10 can choose the wrong magnetic order, or give one to a crystal that really has none."], "caution": "Some of these results are doubtful; see the notes after them.", "values": {"neel_temperature_K": null, "mean_field_temperature_K": null, "curie_weiss_temperature_K": -3.9, "model_keeps_the_order": false, "magnon_bandwidth_meV": null, "mean_spins_with_what_they_induce_μB": {"V": 3.0}, "chief_couplings": [{"pair": "V–V", "distance_Å": 6.27, "neighbours": 6, "spins": "67% opposed", "J_meV": -0.17}]}, "structure": {"cell": {"a": 6.27, "b": 10.861, "c": 11.837, "beta": 100.17}, "sites": [["Mg", "2a", 0, 0, 0], ["Mg", "4g", 0, 0.3334, 0], ["Mg", "4h", 0, 0.1667, 0.5], ["V", "2d", 0, 0.5, 0.5], ["Cl", "4i", 0.206, 0, 0.6175], ["Cl", "4i", 0.3725, 0, 0.1175], ["Cl", "8j", 0.2057, 0.3334, 0.6175], ["Cl", "8j", 0.1275, 0.1667, 0.8825]], "relaxed_in": "r²SCAN+U+rVV10 (U = 1 eV on V)", "starting_structure": "a calculated one from the Alexandria database"}, "ground_state": {"method": "r²SCAN+U+rVV10", "program": "dft", "energy_above_hull_meV_per_atom": 0, "magnetic_order": "antiferromagnetic"}, "notes_on_the_results": {"notes": ["They are fitted to E = −Σ J e·e over pairs of unit vectors, so a positive J favours parallel spins. There are 3 couplings, out to 11.8 Å, which take in those of longer bonds. Of the couplings, 1 is too small to tell from none, and taken as none. The fit misses the energies by 0.00 meV per spin, where those energies span 0.67 meV per spin.", "All of one atom's couplings add up to: V +0.34 meV. In such a sum each counts as positive where it favours this order. In the model, parallel spins lie 0.67 meV per spin above this order, with the structure held.", "Cooled in UppASD, the model ends in a spiral or canted state, 0.08 meV per spin below this order. That gain is 33.4% of the cooled state's energy. In that state the V–V pairs at 6.27 Å that are parallel in this order have a mean cosine of −0.50, and the V–V pairs at 6.27 Å that are opposed in this order have a mean cosine of −0.50.", "In a classical Monte Carlo (UppASD) the cooled state orders at 0.60 K, against 2.0 K in mean field. Since that state isn't the collinear order that was calculated, neither of its temperatures is given as a value. In one direction its order has next to no stiffness, since its layers or chains are hardly coupled or since couplings cancel, and a lone layer or chain of such spins never quite orders. So the Monte Carlo's figure is only an estimate: the temperature at which the order spreads across the finite sample that was simulated, or across one of its layers. Whether and where the real crystal orders would depend on its anisotropy and on quantum fluctuations, which are left out."]}, "run_times": {"this_property": ["r²SCAN+U+rVV10 single point, 10 runs (36 atoms, spin-polarised): from 8 s (12 k-points) to 23 s (16 k-points) on 16 vCPUs, summing to 2.8 min.", "UppASD, classical Heisenberg Monte Carlo temperature scan with the model's ground state (2 spins and 6 couplings per cell, supercells of some thousands of spins): 36 s on 16 vCPUs (AMD EPYC).", "Together these used 55 vCPU-minutes."]}}